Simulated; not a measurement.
{"formula": "Ni3Ga", "space_group": "Pm-3m", "property": "surface energy and work function", "of": {"face": "(1 1 1)", "termination": "Ni3Ga, with Ni3Ga at 2.04 Å beneath it as cut"}, "method": {"name": "r²SCAN on a slab", "program": "dft", "known_error": "In our r²SCAN tests on four faces of Fe and Ni, work functions were 0.25 to 1.0 eV too low, and Fe's mean surface energy matched measurement; other magnets' are untested."}, "notes": ["The slab was started in the crystal's magnetic order, and no other was tried at the face.", "The surface stress is rough: in our test on one face of a metal, it went from 0.8 to 1.9 N/m with the mesh and the thickness.", "The moments are sizes, for each element's outermost atoms, however deep those lie. Each is within a sphere whose radius is about 0.4 of its atom's shortest bond, so a change in that bond at the face changes the value by that alone.", "The cut breaks 27.7 Ni–Ga (2.50 Å) and 27.7 Ni–Ni (2.50 Å) bonds per nm², for the two new faces together.", "The slab is bare and stoichiometric. A learned potential (PET-OMat) chose its cut and starting positions, from which r²SCAN relaxed it. A reconstruction may have been missed, and no other thickness was tried.", "The remaining notes are on the crystal's structure and ground state.", "r²SCAN can give a metal moments that are too large, or that the real one lacks, and can choose the wrong order."], "structure": {"cell": {"a": 3.539}, "sites": [["Ni", "3c", 0, 0.5, 0.5], ["Ga", "1a", 0, 0, 0]], "relaxed_in": "r²SCAN", "starting_structure": "a calculated one from the Materials Project", "slab": {"atoms": 20, "thickness_A": 10.2, "surface_cell": {"a": 5.01, "b": 5.01, "gamma": 60.0}}}, "values": {"surface_energy_J_per_m2": 1.82, "work_function_eV": 4.81, "tensile_surface_stress_averaged_over_directions_N_per_m": 2.4, "outer_atoms_move_out_from_slab_middle_A": {"Ga": 0.09, "Ni": -0.07}, "moment_within_spheres_of_topmost_atoms_μB": {"Ni": 0.47}, "their_moment_within_spheres_in_the_crystal_μB": {"Ni": 0.38}}, "ground_state": {"method": "r²SCAN", "program": "dft", "energy_above_hull_meV_per_atom": 0, "magnetic_order": "ferromagnetic"}, "run_times": {"this_property": ["The learned potential PET-OMat, first guess at the structure, which DFT may not use (4 atoms): 10 s on 4 vCPUs (AMD EPYC).", "The learned potential PET-OMat, screening and relaxations of candidate slabs, 3 runs (at most 96 atoms): from 21 s (1 face) to 88 s (8 faces) on 16 vCPUs (AMD EPYC), summing to 2.5 min.", "r²SCAN relaxation in a fixed cell, 3 runs (spin-polarised, cell with vacuum, 4 steps): from 15 s (20 atoms, 64 k-points) to 77 s (40 atoms, 48 k-points) on 16 vCPUs, summing to 1.8 min.", "r²SCAN single point, 5 runs (spin-polarised): from 21 s (4 atoms, 4,864 k-points) to 1.9 min (8 atoms, 2,288 k-points) on 4 vCPUs, summing to 4.8 min.", "r²SCAN single point (40 atoms, 88 k-points, spin-polarised, cell with vacuum): 2.0 min on 16 vCPUs (AMD EPYC).", "r²SCAN relaxation in a fixed cell, 2 runs (spin-polarised, cell with vacuum, 4 steps): 59 s (20 atoms, 88 k-points) and 81 s (40 atoms, 48 k-points) on 16 vCPUs (AMD EPYC).", "r²SCAN single point, 2 runs (spin-polarised, cell with vacuum): 65 s (20 atoms, 176 k-points) and 93 s (40 atoms, 88 k-points) on 16 vCPUs (AMD EPYC).", "r²SCAN single point (4 atoms, 4,576 k-points, spin-polarised): 75 s on 4 vCPUs (AMD EPYC).", "Together these used 3.4 vCPU-hours.", "These runs were for 5 cuts of its faces together."]}}